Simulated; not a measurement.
{"formula": "C17H13ClN4O", "space_group": "P-1", "property": "Bader charges", "method": {"name": "r²SCAN+rVV10, with Bader's analysis of the density", "program": "our DFT code", "known_error": "In our tests on over 100 crystals, our DFT code's and VASP's mean charges of an element differed by 0.01 e in the median, and by about 0.3 e at most, in perchlorates, where our DFT code's match a calculation with all the electrons."}, "notes": ["Sites are numbered by element in the order of the structure's list, and are given only where an element's atoms differ by 0.05 e or more.", "A Bader charge is not an oxidation state: in a salt it's usually smaller, and in an alloy it also counts how the atoms share the space.", "Our own script averages the atoms' charges, and gives any maximum of the density on a bond between two like atoms of a non-metal or metalloid to those atoms.", "The remaining notes are on the crystal's structure and ground state.", "In a crystal of molecules, the gap in r²SCAN+rVV10 was typically 35 to 45% narrower than by G₀W₀ in our tests."], "structure": {"cell": {"a": 8.594, "b": 9.775, "c": 10.09, "alpha": 112.06, "beta": 92.5, "gamma": 111.13}, "sites": [["C", "2i", 0.0209, 0.0344, 0.2889], ["C", "2i", 0.1246, 0.929, 0.7149], ["C", "2i", 0.1273, 0.3689, 1.0042], ["C", "2i", 0.1417, 0.4126, 0.6688], ["C", "2i", 0.1691, 0.8912, 0.8275], ["C", "2i", 0.1849, 0.3835, 0.7893], ["C", "2i", 0.2185, 0.9272, 0.605], ["C", "2i", 0.2391, 0.4046, 0.5646], ["C", "2i", 0.2618, 0.3269, 0.0254], ["C", "2i", 0.3076, 0.8493, 0.8303], ["C", "2i", 0.3284, 0.3448, 0.8], ["C", "2i", 0.3482, 0.807, 0.9465], ["C", "2i", 0.3588, 0.8885, 0.6104], ["C", "2i", 0.3653, 0.3136, 0.9229], ["C", "2i", 0.3807, 0.3665, 0.573], ["C", "2i", 0.4034, 0.8504, 0.7212], ["C", "2i", 0.4245, 0.338, 0.6896], ["H", "2i", 0.0325, 0.4418, 0.6612], ["H", "2i", 0.0472, 0.3815, 0.0847], ["H", "2i", 0.095, 0.8935, 0.912], ["H", "2i", 0.1347, 0.6749, 0.1843], ["H", "2i", 0.1819, 0.9556, 0.5178], ["H", "2i", 0.2496, 0.8525, 0.274], ["H", "2i", 0.287, 0.3063, 0.1206], ["H", "2i", 0.2695, 0.8125, 0.0288], ["H", "2i", 0.4315, 0.8854, 0.525], ["H", "2i", 0.4543, 0.3603, 0.4885], ["H", "2i", 0.4214, 0.7332, 0.1362], ["H", "2i", 0.464, 0.6886, 0.3046], ["H", "2i", 0.5131, 0.8211, 0.7256], ["O", "2i", 0.2533, 0.7469, 0.2404], ["N", "2i", 0.086, 0.396, 0.8912], ["N", "2i", 0.1415, 0.0081, 0.2929], ["N", "2i", 0.4732, 0.7648, 0.9514], ["N", "2i", 0.4977, 0.2714, 0.9364], ["Cl", "2i", 0.1897, 0.4453, 0.4183]], "relaxed_in": "r²SCAN+rVV10", "starting_structure": "a measured one from the Crystallography Open Database"}, "values": {"mean_charges_e": {"C": 0.19, "H": 0.2, "O": -1.25, "N": -1.07, "Cl": -0.26}, "charges_of_unlike_sites_e": {"C1": 0.93, "C2": 0.1, "C3": 0.58, "C4": 0.03, "C5": -0.01, "C6": 0.52, "C7": -0.01, "C8": 0.02, "C9": -0.01, "C10": 0.02, "C11": 0.0, "C12": 0.65, "C13": -0.01, "C14": 0.47, "C15": 0.01, "C16": -0.02, "C17": -0.03, "H1": 0.09, "H2": 0.06, "H3": 0.07, "H4": 0.62, "H5": 0.09, "H6": 0.6, "H7": 0.09, "H8": 0.07, "H9": 0.07, "H10": 0.07, "H11": 0.51, "H12": 0.1, "H13": 0.09, "N1": -1.31, "N2": -1.32, "N3": -0.77, "N4": -0.88}, "mean_basin_volumes_Å3": {"C": 10.1, "H": 5.5, "O": 18.6, "N": 15.7, "Cl": 29.8}}, "ground_state": {"method": "r²SCAN+rVV10", "program": "our DFT code", "energy_above_hull_meV_per_atom": 275, "magnetic_order": "none"}, "run_times": {"this_property": ["Our DFT code, r²SCAN+rVV10 single point with Bader charges (72 atoms, 64 k-points): 39 s on 16 vCPUs (AMD EPYC)."]}}